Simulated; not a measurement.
{"series": "Permittivity and gap: perovskite SrTiO₃ with 1 Na for Sr in 8 formula units, made neutral, with its cations in a quasi-random order, stress-free", "what_changes": "what makes it neutral", "about": "These values are gathered from the members' own records, and the series may have further members that aren't given here. A pair of members is compared in the methods that have both. The methods disagree on it if two put it in opposite orders, each by more than any stated margin, and it's otherwise too close to tell if one is within that margin. Signs are counted likewise. A percentage is null where the mean size is within the margin. Agreement between methods doesn't show that they're right.", "quantities": [{"quantity": "1000 over the mean static permittivity", "methods_and_checks": ["DFT in VASP at 0 K, in small ordered cells, from structures that the learned potential PET-MAD proposed. Each functional has its own relaxations. A ferroelectric cell's permittivity is that of one frozen domain. So a dopant or strain that makes it more polar can lower it here, and yet raise it at room temperature, by bringing the Curie point nearer. No such permittivity has a check against measurements. Of the checks against measurements that bear on such cells, r²SCAN+rVV10 passed 2 and missed 3, as the members' records say. It missed the check of changes with doping and alloying. A doped cell is one arrangement in one shape of cell, either of which can decide the sign of a change. Undoped SrTiO₃ is slightly ferroelectric here in r²SCAN+rVV10 and PBEsol, but not in the LDA, so a change that undoes this can raise its permittivity. The real crystal isn't polar even when cold, because of its ions' quantum motion, which is left out here."], "members": [{"member": "1 Nb for Ti", "note": "By formal charges, its ions' shifts give a polarisation in µC/cm² of 14.3 in r²SCAN+rVV10, 15.9 in PBEsol and 11.4 in the LDA. Its own record lists a doubt.", "r²SCAN+rVV10": 7.0, "PBEsol": 7.3, "LDA": 5.6}, {"member": "1 Ta for Ti", "note": "By formal charges, its ions' shifts give a polarisation in µC/cm² of 13.3 in r²SCAN+rVV10, 14.6 in PBEsol and 10.3 in the LDA. Its own record lists a doubt.", "r²SCAN+rVV10": 7.4, "PBEsol": 7.4, "LDA": 5.0}], "agreement": {"margin": 0.3, "all methods": {"on_each_member's_sign": {"agree": 2, "disagree": 0}, "on_each_pair's_order": {"agree": 0, "disagree": 1}}, "PBEsol against r²SCAN+rVV10": {"on_each_member's_sign": {"agree": 2, "disagree": 0}, "on_each_pair's_order": {"agree": 0, "disagree": 0, "too_close_to_tell": 1}, "mean_difference": 0.15, "mean_absolute_difference_as_percent_of_the_mean_size": 2.1, "mean_absolute_difference_in_changes_between_members_as_percent_of_their_mean_size": 75.0}, "LDA against r²SCAN+rVV10": {"on_each_member's_sign": {"agree": 2, "disagree": 0}, "on_each_pair's_order": {"agree": 0, "disagree": 1}, "mean_difference": -1.9, "mean_absolute_difference_as_percent_of_the_mean_size": 26.4, "mean_absolute_difference_in_changes_between_members_as_percent_of_their_mean_size": 250.0}}}, {"quantity": "the permittivity between fields of ±1 MV/cm along the most polarisable axis", "methods_and_checks": ["DFT in VASP at 0 K, in small ordered cells, from structures that the learned potential PET-MAD proposed. Each functional has its own relaxations. Of the checks against measurements that bear on such cells, r²SCAN+rVV10 passed none and missed 1, as the members' records say. A doped cell is one arrangement in one shape of cell, either of which can decide the sign of a change."], "members": [{"member": "1 Nb for Ti", "note": "The field switches it in every functional. Its own record lists a doubt.", "r²SCAN+rVV10": 228.0, "PBEsol": 244.0, "LDA": 212.0}, {"member": "1 Ta for Ti", "note": "The field switches it in every functional. Its own record lists a doubt.", "r²SCAN+rVV10": 218.0, "PBEsol": 236.0, "LDA": 204.0}], "agreement": {"margin": 6.4, "all methods": {"on_each_member's_sign": {"agree": 2, "disagree": 0}, "on_each_pair's_order": {"agree": 1, "disagree": 0}}, "PBEsol against r²SCAN+rVV10": {"on_each_member's_sign": {"agree": 2, "disagree": 0}, "on_each_pair's_order": {"agree": 1, "disagree": 0}, "mean_difference": 17.0, "mean_absolute_difference_as_percent_of_the_mean_size": 7.6, "mean_absolute_difference_in_changes_between_members_as_percent_of_their_mean_size": 20.0}, "LDA against r²SCAN+rVV10": {"on_each_member's_sign": {"agree": 2, "disagree": 0}, "on_each_pair's_order": {"agree": 1, "disagree": 0}, "mean_difference": -15.0, "mean_absolute_difference_as_percent_of_the_mean_size": 6.7, "mean_absolute_difference_in_changes_between_members_as_percent_of_their_mean_size": 20.0}}}, {"quantity": "the gap, in eV", "methods_and_checks": ["DFT in VASP at 0 K, in small ordered cells, from structures that the learned potential PET-MAD proposed. Each functional has its own relaxations, but for the hybrids and any G₀W₀, which are on the r²SCAN+rVV10 structures. Of the checks against measurements that bear on such cells, HSE06 passed 1 and missed none, as the members' records say. A doped cell is one arrangement in one shape of cell, either of which can decide the sign of a change."], "members": [{"member": "1 Nb for Ti", "note": "Its own record lists a doubt.", "r²SCAN+rVV10": 2.34, "PBEsol": 1.98, "LDA": 1.91, "HSE06": 3.42, "dielectric-dependent hybrid": 3.42}, {"member": "1 Ta for Ti", "note": "Its own record lists a doubt.", "r²SCAN+rVV10": 2.45, "PBEsol": 2.07, "LDA": 1.99, "HSE06": 3.55, "dielectric-dependent hybrid": 3.55}], "agreement": {"margin": 0.02, "all methods": {"on_each_member's_sign": {"agree": 2, "disagree": 0}, "on_each_pair's_order": {"agree": 1, "disagree": 0}}, "PBEsol against r²SCAN+rVV10": {"on_each_member's_sign": {"agree": 2, "disagree": 0}, "on_each_pair's_order": {"agree": 1, "disagree": 0}, "mean_difference": -0.37, "mean_absolute_difference_as_percent_of_the_mean_size": 15.4, "mean_absolute_difference_in_changes_between_members_as_percent_of_their_mean_size": 18.2}, "LDA against r²SCAN+rVV10": {"on_each_member's_sign": {"agree": 2, "disagree": 0}, "on_each_pair's_order": {"agree": 1, "disagree": 0}, "mean_difference": -0.445, "mean_absolute_difference_as_percent_of_the_mean_size": 18.6, "mean_absolute_difference_in_changes_between_members_as_percent_of_their_mean_size": 27.3}, "HSE06 against r²SCAN+rVV10": {"on_each_member's_sign": {"agree": 2, "disagree": 0}, "on_each_pair's_order": {"agree": 1, "disagree": 0}, "mean_difference": 1.09, "mean_absolute_difference_as_percent_of_the_mean_size": 45.5, "mean_absolute_difference_in_changes_between_members_as_percent_of_their_mean_size": 18.2}, "dielectric-dependent hybrid against r²SCAN+rVV10": {"on_each_member's_sign": {"agree": 2, "disagree": 0}, "on_each_pair's_order": {"agree": 1, "disagree": 0}, "mean_difference": 1.09, "mean_absolute_difference_as_percent_of_the_mean_size": 45.5, "mean_absolute_difference_in_changes_between_members_as_percent_of_their_mean_size": 18.2}}}]}